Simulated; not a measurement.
{"formula": "K3Ac2BiSe6", "space_group": "C2/m", "property": "electric field gradients and quadrupole couplings", "method": {"name": "r²SCAN+rVV10", "program": "dft", "known_error": "In our tests on 74 crystals, 83 quadrupole couplings of various elements lay typically 10% from the measured ones, and within 25% four times in five, though small ones can be far off."}, "notes": ["The gradients are for atoms at rest. Vzz is the tensor's principal value of largest size. A coupling is the size of eQVzz/h, for the isotope's tabulated quadrupole moment Q (Stone, IAEA, INDC(NDS)-0833, 2021, and for Bi arXiv:2503.19488). A site's number counts its element's sites in the structure's order. The gradients are calculated with harder PAW data than usual, which can change the gradients at elements other than Bi by about a tenth.", "Spin–orbit coupling is left out, which can move the gradients at and beside Bi. In our tests it moved some heavy elements' by next to nothing, and Bi's in Bi₂Se₃ by over half.", "The remaining notes are on the crystal's structure and ground state.", "Without spin–orbit coupling, the gap in r²SCAN+rVV10 of a compound of Pb, Bi or Po can be far wider than the real one, as it is in PbTe and Bi₂Te₃.", "With spin–orbit coupling a gap in r²SCAN+rVV10 is usually too narrow, so it needn't be nearer the real one than the gap without."], "values": {"sites": {"K1": {"Vzz_1e21_V_per_m2": -1.17, "asymmetry": 0.75, "isotope": "39K", "quadrupole_coupling_size_MHz": 1.71, "highest_NQR_line_MHz": 0.932}, "K2": {"Vzz_1e21_V_per_m2": -0.94, "asymmetry": 0.13, "isotope": "39K", "quadrupole_coupling_size_MHz": 1.37, "highest_NQR_line_MHz": 0.689}, "Bi": {"Vzz_1e21_V_per_m2": -5.28, "asymmetry": 0.12, "Vzz_axis": "at 52° to its shortest bond (to Se)", "isotope": "209Bi", "quadrupole_coupling_size_MHz": 53.8, "highest_NQR_line_MHz": 8.96}, "Ac": {"Vzz_1e21_V_per_m2": 10.4, "asymmetry": 0.04}, "Se1": {"Vzz_1e21_V_per_m2": 15.4, "asymmetry": 0.03}, "Se2": {"Vzz_1e21_V_per_m2": 15.3, "asymmetry": 0.05}}}, "structure": {"cell": {"a": 7.715, "b": 13.362, "c": 8.024, "beta": 108.72}, "sites": [["K", "2a", 0, 0, 0], ["K", "4g", 0, 0.3337, 0], ["Bi", "2d", 0, 0.5, 0.5], ["Ac", "4h", 0, 0.1667, 0.5], ["Se", "4i", 0.2518, 0, 0.7196], ["Se", "8j", 0.2344, 0.3392, 0.7206]], "relaxed_in": "r²SCAN+rVV10", "starting_structure": "a calculated one from the Alexandria database"}, "ground_state": {"method": "r²SCAN+rVV10", "program": "dft", "energy_above_hull_meV_per_atom": 6, "magnetic_order": "none"}, "notes_on_the_results": {"notes": ["By Löwdin's projections, Bi's p orbital along the axis of Vzz holds 0.75 electrons, and the two across it 0.71 each on average. These counts move charge from anions to cations, so they compare only between sites with like neighbours, and to about 0.03 electron. In our tests an imbalance of under 0.2 electron followed the gradient poorly."]}, "run_times": {"this_property": ["r²SCAN+rVV10 single point with electric field gradients (12 atoms, 96 k-points, 800 eV cutoff): 17 s on 16 vCPUs (AMD EPYC).", "r²SCAN+rVV10 single point (12 atoms, 96 k-points): 25 s on 16 vCPUs (Intel Xeon).", "Together these used 11 vCPU-minutes."]}}